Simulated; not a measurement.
{"series": "CH2CHCH2* → CH2CHCH* + H* on RhAl(110)", "what_changes": "the layer that covers the face", "about": "These values are gathered from the members' own records, and the series may have further members that aren't given here. A pair of members is compared in the methods that have both. The methods disagree on it if two put it in opposite orders, each by more than any stated margin, and it's otherwise too close to tell if one is within that margin. Signs are counted likewise. A percentage is null where the mean size is within the margin. Agreement between methods doesn't show that they're right.", "quantities": [{"quantity": "the top above the reactants, in eV", "methods_and_checks": ["Plane-wave PAW DFT. rev-vdW-DF2 made the structures and vibrations, from starts that learned potentials proposed, and r²SCAN+rVV10, optB88-vdW and RPBE are single points on those structures. optB88-vdW is close kin to rev-vdW-DF2, so their agreement shows little. RPBE has no dispersion, so it binds large fragments too weakly, to the slab and to each other. A star marks what is adsorbed. Energies are electronic, with no zero-point energy unless they say so. PET-MAD ran with D3 dispersion. A covered cell keeps its whole layer, and no barrier to getting through that is counted. Against 15 barriers of small molecules on Ru, Rh, Ir and NiAl, derived from measurements (three are those of functionals that match molecular beams, one of them RPBE), the mean absolute error was 0.41 eV (46% of the mean size) in rev-vdW-DF2, 0.50 (55%) in r²SCAN+rVV10, 0.35 (39%) in optB88-vdW and 0.16 (18%) in RPBE. On average rev-vdW-DF2 put the 7 from the gas 0.56 eV (77%) too low, the 5 splittings on the surface 0.29 eV (31%) too low and the 3 recombinations 0.28 eV (22%) too high. In rev-vdW-DF2, 29 differences between them of over 0.2 eV (0.87 on average) were 58% off, and 86% had the right sign. So rev-vdW-DF2 missed our pass mark (0.2 eV and 25%, with differences under 50% off and 85% right in sign). RPBE met it. Trends between faces are barely tested. No measured case had a halogen, a precursor or a large ligand, or was on Mo or a silicide. That check is of clean faces. Among spectators only two values were checked, water's binding among O on Ru and CO's barrier to burning among O on Rh (with 0.44 of a layer, against the measured 0.5), and the mean absolute error was 0.18 eV (20% of the mean size) in rev-vdW-DF2, 0.33 (37%) in r²SCAN+rVV10, 0.18 (21%) in optB88-vdW and 0.27 (30%) in RPBE. These are too few for a pass."], "members": [{"member": "none", "rev-vdW-DF2": 1.05, "r²SCAN+rVV10": 1.0, "optB88-vdW": 1.13, "RPBE": 1.18}, {"member": "Al(CH3)*, 4 in the cell, or 4.0 a nm²", "rev-vdW-DF2": 1.13, "r²SCAN+rVV10": 1.15, "optB88-vdW": 1.19, "RPBE": 1.21}, {"member": "AlCl*, 6 in the cell, or 5.9 a nm²", "note": "On the lowest proposed path DFT couldn't converge this step's saddle, so the barrier is only an estimate, which may be too high or too low. Its own record lists doubts.", "rev-vdW-DF2": 1.56, "r²SCAN+rVV10": 1.61, "optB88-vdW": 1.64, "RPBE": 1.46}], "agreement": {"margin": 0.05, "all methods but RPBE": {"on_each_member's_sign": {"agree": 3, "disagree": 0}, "on_each_pair's_order": {"agree": 3, "disagree": 0}}, "all methods": {"on_each_member's_sign": {"agree": 3, "disagree": 0}, "on_each_pair's_order": {"agree": 2, "disagree": 0, "too_close_to_tell": 1}}, "r²SCAN+rVV10 against rev-vdW-DF2": {"on_each_member's_sign": {"agree": 3, "disagree": 0}, "on_each_pair's_order": {"agree": 3, "disagree": 0}, "mean_difference": 0.00667, "mean_absolute_difference_as_percent_of_the_mean_size": 3.2, "mean_absolute_difference_in_changes_between_members_as_percent_of_their_mean_size": 19.6}, "optB88-vdW against rev-vdW-DF2": {"on_each_member's_sign": {"agree": 3, "disagree": 0}, "on_each_pair's_order": {"agree": 3, "disagree": 0}, "mean_difference": 0.0733, "mean_absolute_difference_as_percent_of_the_mean_size": 5.9, "mean_absolute_difference_in_changes_between_members_as_percent_of_their_mean_size": 3.9}, "RPBE against rev-vdW-DF2": {"on_each_member's_sign": {"agree": 3, "disagree": 0}, "on_each_pair's_order": {"agree": 2, "disagree": 0, "too_close_to_tell": 1}, "mean_difference": 0.0367, "mean_absolute_difference_as_percent_of_the_mean_size": 8.3, "mean_absolute_difference_in_changes_between_members_as_percent_of_their_mean_size": 45.1}}}]}